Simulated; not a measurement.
{"formula": "RbGeI2Br", "space_group": "Cm", "property": "refractive index and optical absorption", "method": {"name": "r²SCAN+rVV10 by independent particles, moved to HSE06's gap, without excitons, local fields, phonons or spin–orbit coupling", "program": "dft", "known_error": "In our tests on 54 crystals with direct gaps over 1.2 eV, it missed the refractive index measured below the gap by 3% on average, while Abbe numbers were about a quarter too high, and absorption near the edge was often only half the measured."}, "notes": ["If p, d or f levels of I form a band edge, spin–orbit coupling mixes them, which can shrink the spread between polarisations.", "The onsets share the error of HSE06's gap. In our tests on 31 oxides and halides of Zn, Cd, Ga, In, Ge, Sn or Sb, HSE06's gap was nearly always narrower than the measured one, by 0.55 eV on average.", "If this is a halide perovskite, its gap with the coupling is far too narrow: in our tests by 0.5 eV with germanium, and in static cubic cells by 1.1 to 2.1 with tin and 1.5 with lead.", "Coordinates of k are in the reciprocal axes of the conventional cell."], "caution": "Some of these results are doubtful; see the notes after them.", "values": {"refractive_index_at_long_wavelengths": 2.62, "electronic_permittivity": 6.88, "refractive_index_at_589_nm": 3.12, "refractive_index_at_589_nm_by_polarisation": {"along c": 2.49, "perpendicular to the bc plane": 3.35, "along b": 3.48}, "birefringence_at_long_wavelengths": 0.554, "birefringence_at_589_nm": 0.985, "abbe_number": null, "onset_of_direct_absorption_at_1_per_μm_eV": 1.05, "onset_above_band_gap_eV": 0.09, "onset_of_direct_absorption_at_10_per_μm_eV": 1.88, "direct_absorption_at_589_nm_per_μm": 17, "efficiency_of_an_ideal_solar_cell_0.5_μm_thick_by_direct_absorption_percent": 28.7}, "structure": {"cell": {"a": 8.396, "b": 8.285, "c": 5.557, "beta": 91.72}, "sites": [["Rb", "2a", 0, 0, 0], ["Ge", "2a", 0.514, 0, 0.4628], ["I", "4b", 0.2396, 0.2512, 0.5065], ["Br", "2a", 0.4918, 0, 0.0143]], "relaxed_in": "r²SCAN+rVV10", "starting_structure": "a calculated one, made by putting other elements into a structure from the Materials Project or the Crystallography Open Database and relaxing it with the learned potential PET-OMat"}, "ground_state": {"method": "r²SCAN+rVV10", "program": "dft", "energy_above_hull_meV_per_atom": 31, "magnetic_order": "none"}, "notes_on_the_results": {"notes": ["Every transition is moved up by 0.27 eV, which makes the least direct gap 0.96 eV, as in HSE06. That is also its band gap.", "The transition across r²SCAN+rVV10's least direct gap, at the zone-boundary point k = (1, 0, −0.5), is allowed: its Kane energy 2|p|²/m is 3.93 eV, as a mean over polarisations. Another strong transition lies only 0.12 eV higher, and isn't counted.", "Some polarisation reaches 1 per μm at 0.98 eV, and at 1.57 eV all of them do, a spread of 0.59 eV. The first polarisation lies at 7° from a and the last perpendicular to the ab plane, 85° apart.", "Up to 8 eV, the mean ε₂, smoothed by 0.1 eV, has peaks of 7.3 at 3.0 eV and 5.6 at 7.7 eV.", "Light of 589 nm lies above the direct gap, so the index there is the real part of a complex one, which we haven't tested and which can change fast with the wavelength. The mean index doesn't rise from 656 nm to 486, where it is 3.05 and 2.73, so it has no Abbe number.", "Sunlight (AM1.5G) offers 50.4 mA/cm² above the band gap of 0.96 eV, of which a film 500 nm thick on a mirror, with no reflection at its front, absorbs 46.4. With only the radiative loss of a perfect absorber with that gap, a film's efficiency would be 28.7%.", "Spin–orbit coupling, which is left out, narrows the least direct gap by 0.09 eV, and may move the onsets by as much.", "The remaining notes are on the crystal's structure and ground state.", "The crystal's relaxation moved far from the starting structure.", "At its size, the gap in r²SCAN+rVV10 is typically 20 to 40% too narrow, by our tests, and can be under half the real one."]}, "run_times": {"this_property": ["HSE06 single point with band energies (5 atoms, 80 k-points, bands at 2 k-points): 27 s on 16 vCPUs (Intel Xeon).", "r²SCAN+rVV10 single point with independent-particle optics (5 atoms, 96 k-points, 48-point k-mesh for the optics, 65 bands, k·p interpolation between the k-points): 36 s on 4 vCPUs (Intel Xeon).", "r²SCAN+rVV10 single point with independent-particle optics (5 atoms, 96 k-points, 1 k-point for the optics, 10 empty bands): 24 s on 4 vCPUs (Intel Xeon).", "Together these used 11 vCPU-minutes."]}}